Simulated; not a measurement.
{"formula": "Ba2HfIrO6", "space_group": "Fm-3m", "property": "Mössbauer parameters", "of": {"nucleus": "193Ir"}, "method": {"name": "r²SCAN", "program": "dft", "known_error": "In our tests its isomer shifts missed 7 measured ones by 0.12 mm/s on average, of a range of 2.5, but none was in an alloy."}, "notes": ["The parameters are for atoms at rest. They are calculated with harder PAW data than usual. Velocities are for the γ ray of 73 keV.", "The hyperfine field rests on the calculated magnetic order, leaves out its orbital and dipolar parts, which can be as large, and isn't given as a value. It has hardly been tested at this nucleus, and may be several times off.", "The isomer shift is against Ir metal, from the density at the nucleus by a straight line that is fitted to the measured shifts of 7 sites. So few sites make the known error itself unsure, and five of them are complex ions, which we calculated in salts of our own choice.", "The values leave out spin–orbit coupling.", "The remaining notes are on the crystal's structure and ground state.", "Without a U, r²SCAN can turn an insulating oxide or halide with moments into a metal.", "The magnetic orders were compared without spin–orbit coupling, which is strong on Ir, and can change which is lowest.", "r²SCAN can give a metal moments that are too large, or that the real one lacks, and can choose the wrong order."], "caution": "The crystal's structure or ground state is in some doubt; see the notes after the results.", "structure": {"cell": {"a": 8.179}, "sites": [["Ba", "8c", 0.25, 0.25, 0.25], ["Hf", "4a", 0, 0, 0], ["Ir", "4b", 0.5, 0.5, 0.5], ["O", "24e", 0.2533, 0, 0]], "relaxed_in": "r²SCAN", "starting_structure": "a calculated one from the Alexandria database"}, "values": {"sites": {"Ir": {"isomer_shift_mm_per_s": -1.22, "quadrupole_splitting_mm_per_s": 0, "contact_hyperfine_field_T": null}}}, "ground_state": {"method": "r²SCAN", "program": "dft", "energy_above_hull_meV_per_atom": 11, "magnetic_order": "ferromagnetic"}, "notes_on_the_results": {"notes": ["At Ir the calculation gives a contact hyperfine field of −31.0 T, counted as positive along the crystal's net spin moment.", "By Löwdin's projections, Ir's d orbitals hold 7.02 electrons. These counts move charge from anions to cations, so they compare only between sites with like neighbours, and to about 0.03 electron.", "The remaining notes are on the crystal's structure and ground state.", "The Ir ions lie on a symmetry axis and, by a rough count from the net moment, may have their d level partly filled. Uniform strains that split it led to no clearly lower state, but no run started from a Jahn–Teller distortion that alternates from ion to ion. So r²SCAN could have missed a gap that needs such a distortion, or an order of the orbitals or charges.", "Spin–orbit coupling takes the ground state's largest spin moment from 0.45 to 0.25 μB."]}, "run_times": {"this_property": ["r²SCAN single point with electric field gradients (10 atoms, 14×14×14 k-mesh, spin-polarised, 800 eV cutoff): 47 s on 16 vCPUs (AMD EPYC).", "r²SCAN single point with electric field gradients (10 atoms, 11×11×11 k-mesh, spin-polarised, 800 eV cutoff): 79 s on 4 vCPUs (AMD EPYC).", "r²SCAN single point (10 atoms, 1,024 k-points, spin-polarised): 33 s on 4 vCPUs (AMD EPYC).", "Together these used 20 vCPU-minutes."]}}